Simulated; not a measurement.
{"formula": "CdIn4As4Se", "space_group": "R3m", "property": "point defect", "of": {"defect": "Sn on In's site", "site": ["In", "3a", 0, 0, 0.3986]}, "method": {"name": "r²SCAN+rVV10 supercell at one k-point, searched from several starting structures in PBEsol, corrected for its size, and set against HSE06's band edges", "program": "VASP 6.6.1, with our DFT code for the band edges and the permittivity, and pydefect 0.10.1 for the correction"}, "caution": "Some of these results are doubtful; see the notes after them.", "structure": {"cell": {"a": 4.299, "c": 52.852}, "sites": [["Cd", "3a", 0, 0, 0], ["In", "3a", 0, 0, 0.1983], ["In", "3a", 0, 0, 0.3986], ["In", "3a", 0, 0, 0.5978], ["In", "3a", 0, 0, 0.7984], ["As", "3a", 0, 0, 0.049], ["As", "3a", 0, 0, 0.2484], ["As", "3a", 0, 0, 0.4488], ["As", "3a", 0, 0, 0.8486], ["Se", "3a", 0, 0, 0.6474]], "relaxed_in": "r²SCAN+rVV10", "starting_structure": "a calculated one, made by putting other elements into a structure from the Materials Project or the Crystallography Open Database and relaxing it with the learned potential PET-OMat"}, "values": {"host_band_gap_eV": 0.43, "stable_charges": [1, 0], "transition_levels": [{"charges": "+1/0", "above_valence_band_eV": 0.43, "below_conduction_band_eV": 0.01, "kind": "shallow donor"}], "formation_energy_with_fermi_level_at_valence_band_top_eV": {"+1": -0.68, "0": -0.25}, "formation_energy_with_fermi_level_in_mid_gap_eV": -0.46, "growth_for_these_energies": {"favours_the_defect": "most", "chemical_potentials_from_elements_at_0_K_eV": {"Sn": -0.07, "In": -0.62}, "in_equilibrium_with": ["the phases into which the crystal would decompose, in its place", "solid InAs from the Materials Project", "solid SnAs from the Materials Project"]}}, "ground_state": {"method": "r²SCAN+rVV10", "program": "our DFT code", "energy_above_hull_meV_per_atom": 8, "magnetic_order": "none"}, "notes_on_the_results": {"notes": ["Its formation energy is below zero at every Fermi level, so either the crystal takes up this defect in bulk, or a competing phase that would limit it isn't listed.", "Charges from +1 to −1 were calculated, in a supercell of 70 atoms whose images lie 11.4 Å apart. There, at one mean-value k-point, away from Γ, VASP relaxed 13 defect structures with PBEsol, and then, with r²SCAN+rVV10, the best at each charge that the defect held. A relaxation stops, often at its first step in the second functional, once it is predicted to gain under 4 meV more in the first or 8 meV in the second, and that gain is counted. One that runs out of steps may have up to 50 meV left. The size correction (after Kumagai and Oba) uses a static permittivity of 12.9 to 13.0 by axis, from our DFT code's perturbation theory with r²SCAN. That functional gives this crystal a direct gap of only 0.16 eV, so the permittivity is a rough one, from a coarse k-mesh that avoids the points of high symmetry. Of three sites it is on the one that is lowest at a charge of +1, by 0.32 and 0.51 eV in PBEsol. Its other charges were started only there, and on another site its levels may differ. Of the four sites that In has, only three were calculated.", "Aligned by the mean electrostatic potential, HSE06's valence-band top lies 0.14 eV below r²SCAN+rVV10's, and its conduction-band bottom 0.16 eV above r²SCAN+rVV10's, whose gap is 0.13 eV with the supercell's settings. Unless it is said below, a deep level stays put while those edges move, so its depth changes by that edge's shift.", "The level (+1/0) is shallow: no deeper state of its electron was found by a search that began in PBEsol, and a hydrogen-like model with a calculated band mass of 0.054 free-electron masses binds it by under 0.01 eV.", "At a charge of +1, it has 4 As at 2.61 to 2.64 Å, where In had 4 As at 2.63 Å.", "These energies put the crystal 8 meV per atom above its competing phases of other formulas, which is within the functional's error, so it is taken as level with them, which narrows the chemical potentials' range or fixes them.", "At a charge of −1 the extra electrons spread widely from each of the search's usual starting structures that settled in PBEsol, whose conduction band lies too low. So four distorted starting structures were relaxed again at a k-point where that band lies 0.36 eV higher. The lowest structure that kept those electrons localised was relaxed in r²SCAN+rVV10 at the usual k-point, and kept them there too.", "With the Fermi level at the valence-band top, the formation energy is 2.65 eV at a charge of −1. By these runs that charge is never stable, and in a larger cell the defect may not keep it.", "With so narrow a gap in r²SCAN the bands are far from parabolic, so the band mass is rough, and so is a shallow level's depth. Only the nearest neighbours are listed, so longer bonds may be left out.", "The remaining notes are on the crystal's structure and ground state.", "In r²SCAN+rVV10, a gap as narrow as this crystal's is often half the real one, or less."], "on_the_method": {"known_error": "Twenty donors' levels were 0.15 eV from measured ones on average, but the seven deeper than 0.1 eV were 0.4 off and the worst 1.4; formation energies were 0.5 eV off for Schottky and Frenkel pairs, nearly all in halides, and a like calculation of neutral oxygen vacancies was 0.8 eV off."}}, "run_times": {"this_property": ["Our DFT code, r²SCAN single point, 2 runs (10 atoms): 9 s (49 k-points) and 22 s (169 k-points) on 4 vCPUs (AMD EPYC).", "Our DFT code, r²SCAN single point with band energies, 3 runs (10 atoms, 100 k-points): from 14 s (bands at 8 k-points) to 24 s (bands at 55 k-points) on 4 vCPUs (AMD EPYC), summing to 55 s.", "Our DFT code, HSE06 single point (10 atoms, 64 k-points): 96 s on 16 vCPUs (Intel Xeon).", "Our DFT code, HSE06 single point with band energies (10 atoms, 64 k-points, bands at 3 k-points): 1.9 min on 16 vCPUs (Intel Xeon 6975P-C).", "Our DFT code, r²SCAN single point with band energies (10 atoms, 100 k-points, bands at 4 k-points): 31 s on 4 vCPUs (Intel Xeon Platinum 8124M).", "Our DFT code, r²SCAN DFPT permittivity and Born charges with their ground state (10 atoms, 25 k-points): 6.9 min on 4 vCPUs (AMD EPYC).", "Our DFT code, r²SCAN DFPT Γ-point phonons with their ground state (10 atoms, 25 k-points): 43 min on 4 vCPUs (Intel Xeon Platinum 8488C).", "pydefect, finite-size charge corrections, 13 runs: 2 to 3 s each on 4 vCPUs, summing to 32 s.", "Its runs, timed or not, include those on the perfect crystal, and any on an element, but not those behind its hull of competing phases."]}}